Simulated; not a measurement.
{"formula": "SrSeO3", "space_group": "Pnma", "property": "band gap", "method": {"name": "HSE06, without phonons or spin–orbit coupling, but for the values that name the coupling", "program": "dft"}, "notes": ["HSE06's band edges were sought on its k-mesh, at points where the ground state's bands lie at or near their edges, and where its own levels pointed to a narrower gap. So a place that symmetry doesn't fix is usually taken from those bands, and is only rough.", "Coordinates of k are in the reciprocal axes of the conventional cell."], "structure": {"cell": {"a": 12.519, "b": 5.475, "c": 4.467}, "sites": [["Sr", "4c", 0.1498, 0.25, 0.0279], ["Se", "4c", 0.421, 0.25, 0.9983], ["O", "4c", 0.4452, 0.25, 0.6241], ["O", "8d", 0.1647, 0.5103, 0.5331]], "relaxed_in": "r²SCAN", "starting_structure": "a calculated one from the Materials Project"}, "values": {"band_gap_eV": 5.32, "gap_type": "indirect", "valence_top_at": "zone-boundary point k = (0, 0.5, 0.5)", "conduction_bottom_at": "near k = (0, 0.17, 0.43)", "least_direct_gap_eV": 5.41, "least_direct_gap_at": "near k = (0, 0.22, 0.48)", "band_gap_with_spin_orbit_eV": 5.31}, "ground_state": {"method": "r²SCAN", "program": "dft", "energy_above_hull_meV_per_atom": 0, "band_gap_eV": 4.4, "magnetic_order": "none"}, "notes_on_the_results": {"notes": ["The gap with spin–orbit coupling is HSE06's, less the 0.01 eV that the coupling takes from the gap in r²SCAN on this structure."], "on_the_method": {"known_error": "In our tests on crystals other than halides to which it gave 4 to 6 eV, HSE06 missed 14 measured band gaps by 0.4 eV on average, nearly always too narrow, and 28 edges of absorption by as much, either way."}}, "run_times": {"this_property": ["HSE06 single point with band energies (20 atoms, 18 k-points, bands at 3 k-points): 16 s on 16 vCPUs (AMD EPYC).", "r²SCAN+SOC single point with band energies (20 atoms, 40 k-points, with a search for the band edges over many further k-points): 29 s on 16 vCPUs (AMD EPYC).", "Together these used 12 vCPU-minutes.", "Of these, the runs added for a study of the band edges with spin–orbit coupling (methods run: r²SCAN+SOC) used 7.7 vCPU-minutes.", "A calculation may also rest on runs that weren't added for it."]}}